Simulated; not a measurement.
{"formula": "Ag2CdSiTeS3", "space_group": "Cm", "property": "surface energy and band edges", "of": {"face": "(0 0 1)", "terminations": ["half a plane of Ag, with 2 S at 1.45 Å beneath it as cut", "half a plane of Ag, with Te at 1.56 Å beneath it as cut"]}, "method": {"name": "r²SCAN on a slab", "program": "dft"}, "notes": ["The cut leaves half of one plane on each side, and a face that ends in a whole plane can have very different values.", "The cut breaks 9.2 Ag–S (2.55 to 2.56 Å) and 3.1 Ag–Te (2.82 Å) bonds per nm², besides 3.1 Ag–Ag (3.31 Å) contacts, for the two new faces together.", "The slab's two sides differ, so its energy and stress are their means, and any pair of numbers is in the order of the terminations.", "The slab is bare and stoichiometric. A learned potential (PET-OMat) chose its cut.", "The values leave out spin–orbit coupling.", "The remaining notes are on the crystal's structure and ground state.", "r²SCAN puts Cu's and Ag's filled d levels too high, so such a compound's gap is typically 0.6 to 1.1 eV too narrow, and can close."], "caution": "Some of these results are doubtful; see the notes after them.", "structure": {"cell": {"a": 8.236, "b": 7.94, "c": 7.135, "beta": 123.92}, "sites": [["Ag", "4b", 0, 0.2085, 0], ["Cd", "2a", 0.4714, 0, 0.4702], ["Si", "2a", 0.9532, 0, 0.4617], ["Te", "2a", 0.3198, 0, 0.7367], ["S", "2a", 0.8454, 0, 0.6725], ["S", "4b", 0.3625, 0.2832, 0.2453]], "relaxed_in": "r²SCAN", "starting_structure": "a calculated one from the Open Quantum Materials Database", "slab": {"atoms": 32, "thickness_A": 23.7, "surface_cell": {"a": 5.72, "b": 5.72, "gamma": 92.1}}}, "values": {"mean_surface_energy_J_per_m2": null, "ionisation_energy_eV": null, "electron_affinity_eV": null}, "ground_state": {"method": "r²SCAN", "program": "dft", "energy_above_hull_meV_per_atom": 72, "magnetic_order": "none"}, "notes_on_the_results": {"notes": ["As cut, the slab has an electric field inside, from a polar cut or from charge that passes between its sides, and it wasn't relaxed. Another termination of this face needn't have one. Such a field tilts a slab's levels, and makes its energy depend on its thickness. So its figures are unreliable, and none is given as a value."], "on_the_method": {"known_error": "None applies, since it gives no value."}}, "run_times": {"this_property": ["The learned potential PET-OMat, first guess at the structure, which DFT may not use (8 atoms): 8 s on 4 vCPUs (AMD EPYC).", "The learned potential PET-OMat, screening and relaxations of candidate slabs, 4 runs (at most 128 atoms): from 52 s (1 face) to 3.1 min (13 faces) on 16 vCPUs, summing to 7.0 min.", "r²SCAN single point, 25 runs: from 14 s (48 atoms, 6 k-points, cell with vacuum) to 8.9 min (96 atoms, 30 k-points, cell with vacuum) on 16 vCPUs, summing to 39 min.", "r²SCAN single point, 3 runs: from 13 s (8 atoms, 150 k-points) to 52 s (16 atoms, 84 k-points) on 4 vCPUs (Intel Xeon 6975P-C), summing to 83 s.", "r²SCAN relaxation in a fixed cell, 7 runs (12 k-points, cell with vacuum): from 52 s (32 atoms, 7 steps) to 4.4 min (64 atoms, 13 steps) on 16 vCPUs (AMD EPYC), summing to 14 min.", "r²SCAN single point with band energies, 3 runs (cell with vacuum): from 91 s (48 atoms, 15 k-points, bands at 22 k-points) to 2.7 min (64 atoms, 12 k-points, bands at 17 k-points) on 16 vCPUs, summing to 6.5 min.", "r²SCAN single point with band energies, 2 runs (8 atoms, bands at 1 k-point): 12 s (75 k-points) and 15 s (100 k-points) on 4 vCPUs (AMD EPYC).", "HSE06 single point with band energies (8 atoms, 75 k-points, bands at 2 k-points): 24 s on 16 vCPUs (AMD EPYC).", "HSE06 single point, 3 runs (6 k-points, cell with vacuum): from 75 s (32 atoms) to 2.9 min (48 atoms) on 16 vCPUs (AMD EPYC), summing to 6.3 min.", "Together these used 19 vCPU-hours.", "These runs were for 6 cuts of its faces together."]}}